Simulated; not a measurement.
{"formula": "KO2", "space_group": "C2/c", "property": "relaxed structure and formation energy", "method": {"name": "r²SCAN", "program": "dft", "known_error": "On oxides and halides in our tests, it missed measured formation enthalpies by 0.07 eV per atom and volumes by 1% on average. Its competing phases and elements may have used any of our builds. Put on one zero, their energies agreed within 0.13 meV per atom in nine of ten, but about one magnetic run in fifty ended in another state."}, "notes": ["The hull is built from a list of measured and predicted phases of these elements, in the same method. Most of those were relaxed by a learned potential and then loosely by DFT, which in a few left the potential's cell as it was.", "The formation energy is relative to bcc K and O₂ molecules.", "Its gap is called direct or indirect in the zone of the magnetic cell, which is twice as large as the crystal's primitive cell and folds its bands.", "Where the moments lie on non-metals, the gap in r²SCAN can be far narrower than a hybrid functional's.", "r²SCAN can choose the wrong magnetic order, or give one to a crystal that really has none."], "caution": "Some of these results are doubtful; see the notes after them.", "structure": {"cell": {"a": 9.471, "b": 4.127, "c": 7.445, "beta": 127.82}, "sites": [["K", "4c", 0.25, 0.25, 0], ["O", "8f", 0.0472, 0.1367, 0.5442]], "relaxed_in": "r²SCAN", "before_relaxation": {"source": "a calculated one from the Materials Project", "space_group": "C2/c", "cell": {"a": 9.481, "b": 4.071, "c": 7.507, "beta": 127.91}, "sites": [["K", "4c", 0.25, 0.25, 0], ["O", "8f", 0.0497, 0.1365, 0.5496]]}}, "values": {"formation_energy_eV_per_atom": -0.889, "energy_above_hull_meV_per_atom": 56, "cohesive_energy_eV_per_atom": 3.07, "band_gap_eV": 1.04, "gap_is_direct": false, "least_direct_gap_eV": 1.06, "density_g_per_cm3": 2.05, "volume_Å3_per_atom": 19.16, "magnetic_order": "antiferromagnetic", "kind_of_order_is_decided_in_this_method": false, "net_moment_μB_per_formula_unit": 0.0, "dimensions_of_bonding": 3, "is_polar": false, "nearest_neighbours_Å": {"O–O": 1.34, "K–O": 2.67}, "neighbours": {"K": "8 O (4 at 2.67, 2 at 2.73 and 2 at 3.31 Å) [2 more O at 3.59 Å]", "O": "1 O at 1.34 Å and 4 K (2 at 2.67, 1 at 2.73 and 1 at 3.31 Å)"}, "shortest_distances_of_other_pairs_Å": {"K–K": 3.83}, "lowest_mixture_of_other_formulas": [{"formula": "K4(O2)3", "space_group": "R3c", "share_of_atoms": 0.667, "formation_energy_eV_per_atom": -1.043, "structure_is_by_analogy": true}, {"formula": "K(O2)2", "space_group": "Immm", "share_of_atoms": 0.333, "formation_energy_eV_per_atom": -0.548, "structure_is_from": "Alexandria"}], "energy_above_that_mixture_meV_per_atom": -11}, "measured": ["Measured on KO2 (I4/mmm): density 2.14 g/cm³.", "Measured on KO2 (I4/mmm): density 2.16 g/cm³ (298 K).", "Measured on KO2 (I4/mmm): density 2.14 g/cm³ (calculated from lattice constants, X-ray).", "Measured on KO2 (tetragonal CaC2 type, I4/mmm): formation enthalpy -280 kJ/mol (298 K).", "Measured on KO2 (I4/mmm): formation enthalpy -284.9 kJ/mol (298.15 K).", "Measured on KO2 (tetragonal, I4/mmm): formation enthalpy -284.5 kJ/mol (298 K).", "Measured on KO2 (I4/mmm): volume 18.16 Å³/atom (diffraction)."], "notes_on_the_results": {"notes": ["DFT reaches this structure both by itself and after a learned potential has taken the relaxation's first steps. No distortion of lower symmetry was looked for, except any that an order of spins or orbitals brings, so the crystal may be unstable against one.", "The crystal lies 56 meV per atom above another structure of this formula, one built by analogy with a form of NaO₂, in space group Immm. That structure has a formation energy of −0.945 eV per atom and 16.9 Å³ per atom, and is listed with 6 atoms in its primitive cell. On its own mesh of k-points, that structure's gap is 0.6 eV in r²SCAN (a full calculation may find another magnetic order, and a gap that differs by about 1 eV).", "Another structure of this formula, a measured one (COD 2310803) in space group I4/mmm, lies 43 meV per atom below the crystal.", "The magnetic order is undecided, since the lowest states are too close to rank with confidence.", "The gap depends on the order: in r²SCAN and on the same k-points, another state, with a net moment of 1.0 μB per formula unit, has a gap that is 0.27 eV narrower."]}, "run_times": {"relaxation_and_ground_state": ["r²SCAN single point, 10 runs: from 6 s (6 atoms, 160 k-points, light settings) to 17 s (6 atoms, 320 k-points, spin-polarised) on 4 vCPUs (AMD EPYC), summing to 1.8 min.", "r²SCAN single point, 3 runs (12 atoms, spin-polarised): from 8 s (160 k-points) to 9 s (96 k-points, light settings) on 16 vCPUs (AMD EPYC), summing to 26 s.", "r²SCAN relaxation, 2 runs (6 atoms, spin-polarised): 12 s (180 k-points, 9 steps) and 15 s (160 k-points, 2 steps) on 16 vCPUs (AMD EPYC).", "r²SCAN relaxation (6 atoms, 72 k-points, spin-polarised, 4 steps): 9 s on 4 vCPUs (AMD EPYC).", "r²SCAN single point with band energies, 2 runs (12 atoms, 160 k-points, spin-polarised): 12 s (bands at 45 k-points) and 14 s (bands at 111 k-points) on 16 vCPUs (AMD EPYC).", "Together these used 29 vCPU-minutes."]}}